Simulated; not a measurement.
{"formula": "Ca2Cu5Al5", "space_group": "Pmmm", "property": "optical response and colour of a metal", "method": {"name": "r²SCAN", "program": "dft", "known_error": "In our tests on 21 metals, its reflectance near 633 nm missed the measured one by 4 percentage points in the median, but by 19 to 28 in copper, TiN and AuAl₂, and in an earlier test by 38 in VN."}, "notes": ["The spectrum is that of independent particles, without local fields or spin–orbit coupling. The free electrons' damping isn't calculated, but taken as 0.1 eV. The transitions between bands are smeared by 0.1 eV, and their lifetimes, which would smooth peaks and dips, are left out.", "A reflectance is a flat surface's at normal incidence, and the colour is that of its mirror reflection in daylight. They and ε are means over polarisations. The film is free-standing and has that mean ε, and the sunlight is AM1.5G. The sphere is far smaller than the wavelength, and a value for a range is a mean over photon energy. The dip is the lowest clear local minimum from 390 to 750 nm, and its place is only rough.", "r²SCAN puts the filled d bands of Cu too high, so any transitions from them begin too low, in a true metal by some tenths of an eV.", "The lowest plasmon is taken as the first energy at which ε₁ rises through zero with an ε₂ under 2, or under 5 if that zero is sharp. The strongest peak of energy loss can lie far higher. Over 8 eV ε₁ often grazes zero, so the plasmon can be many eV wide, and another zero could have counted. Its energy hasn't been tested against measurement."], "structure": {"cell": {"a": 4.078, "b": 5.324, "c": 9.104}, "sites": [["Ca", "1a", 0, 0, 0], ["Ca", "1g", 0, 0.5, 0.5], ["Cu", "1d", 0.5, 0, 0.5], ["Cu", "2q", 0, 0, 0.3389], ["Cu", "2r", 0, 0.5, 0.1679], ["Al", "1f", 0.5, 0.5, 0], ["Al", "4v", 0.5, 0.2498, 0.2603]], "relaxed_in": "r²SCAN", "starting_structure": "a guess, made by putting other elements into another crystal's structure, and relaxing or resizing it with learned potentials"}, "values": {"unscreened_plasma_energy_of_free_electrons_eV": 5.21, "least_unscreened_plasma_energy_over_polarisations_eV": 4.85, "polarisation_of_plasmon_and_onset": "along a", "lowest_plasmon_eV": 14.23, "interband_onset_eV": null, "reflectance_percent": {"450 nm": 57, "550 nm": 58, "633 nm": 55, "650 nm": 54}, "permittivity_at_633_nm": {"ε1": -0.66, "ε2": 19}, "dip_in_reflectance": {"wavelength_nm": 670, "reflectance_percent": 53}, "interband_ε2": {"0.5 eV": 96, "0.75 eV": 42, "1 eV": 18, "1.25 eV": 11, "1.5 eV": 14, "2 eV": 19, "3 eV": 12, "5 eV": 6.0}, "plasmonic_quality_−ε1/ε2_at_633_nm": 0.03, "colour_CIELAB": {"L*": 80, "a*": -2, "b*": 0, "C*": 2}, "sunlight_absorbed_by_an_opaque_piece_percent": 35, "daylight_through_a_10_nm_film_percent": 23, "width_of_hyperbolic_range_eV": 0.0, "absorption_of_a_small_sphere_in_water_um2_per_um3": {"400 to 700 nm": 17, "700 to 1350 nm": 6.9}, "mean_interband_ε2_from_800_to_2500_nm": 29}, "ground_state": {"method": "r²SCAN", "program": "dft", "energy_above_hull_meV_per_atom": 6, "magnetic_order": "none"}, "notes_on_the_results": {"notes": ["The free electrons' plasma energy is 5.21 eV (5.7 along a, 4.9 along b and 5.0 along c). The plasmon is given for light polarised along a, where the crystal conducts best. That polarisation's ε₁ first rises through zero at 1.53 eV, but with an ε₂ of 8.2 that is too damped to count as a plasmon. The lowest zero that is sharp, or has little loss, is the plasmon at 14.23 eV.", "Up to 8 eV, the mean ε₂ of the transitions between bands has a local peak of 20 at 2.1 eV. For light polarised along a, the ε₂ of the transitions between bands is already over 1 at 0.3 eV, the lowest energy that is looked at, so no onset is given. A clear window, in which it stays under 1 just above the plasmon, is looked for only where the plasmon lies under 5 eV.", "At 633 nm, by axis, ε is 5.2 + 21i along a, −3.5 + 21i along b and −3.7 + 16i along c. Depending on the polarisation, it reflects 51% along a, 58% along b and 55% along c, a contrast of 7 points.", "Between 0.5 and 5 eV, a small sphere of it in water absorbs with its most prominent peak at 1.46 eV, where its cross-section for each volume is 13 μm² per μm³ and ε is −3.8 + 7.0i for the polarisation that absorbs most. By 5 eV that cross-section has risen further, to 90. The sphere's plasmon needs ε₁ near −3.5 and a small ε₂.", "From 1.53 eV to 2.15 eV, ε₁ is negative for one polarisation and positive for another. But to count as hyperbolic it has to be larger in size than ε₂ in both, and no such range is 0.05 eV wide. Within that stretch it comes nearest at 1.68 eV, where ε is 5.5 + 13i along a, −3.4 + 17i along b and −9.2 + 16i along c."]}, "run_times": {"this_property": ["r²SCAN single point with independent-particle optics (12 atoms, 288 k-points, 144-point k-mesh for the optics, 137 bands, k·p interpolation between the k-points): 1.9 min on 4 vCPUs (AMD EPYC)."]}}